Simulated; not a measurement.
{"formula": "Ba2Ag3InSb4", "space_group": "P-4m2", "property": "optical response and colour of a metal", "method": {"name": "r²SCAN+rVV10", "program": "dft", "known_error": "In our tests on 21 metals, its reflectance near 633 nm missed the measured one by 4 percentage points in the median, but by 19 to 28 in copper, TiN and AuAl₂, and in an earlier test by 38 in VN."}, "notes": ["The spectrum is that of independent particles, without local fields or spin–orbit coupling. The free electrons' damping isn't calculated, but taken as 0.1 eV. The transitions between bands are smeared by 0.1 eV, and their lifetimes, which would smooth peaks and dips, are left out.", "A reflectance is a flat surface's at normal incidence, and the colour is that of its mirror reflection in daylight. They and ε are means over polarisations. The film is free-standing and has that mean ε, and the sunlight is AM1.5G. The sphere is far smaller than the wavelength, and a value for a range is a mean over photon energy. The dip is the lowest clear local minimum from 390 to 750 nm, and its place is only rough.", "r²SCAN+rVV10 puts the filled d bands of Ag too high, so any transitions from them begin too low, in a true metal by some tenths of an eV.", "The lowest plasmon is taken as the first energy at which ε₁ rises through zero with an ε₂ under 2, or under 5 if that zero is sharp. The strongest peak of energy loss can lie far higher. Over 8 eV ε₁ often grazes zero, so the plasmon can be many eV wide, and another zero could have counted. Its energy hasn't been tested against measurement."], "structure": {"cell": {"a": 4.99, "c": 11.286}, "sites": [["Ba", "2g", 0, 0.5, 0.2589], ["Ag", "1a", 0, 0, 0], ["Ag", "2g", 0, 0.5, 0.6218], ["In", "1b", 0.5, 0.5, 0], ["Sb", "1c", 0.5, 0.5, 0.5], ["Sb", "1d", 0, 0, 0.5], ["Sb", "2g", 0, 0.5, 0.8645]], "relaxed_in": "r²SCAN+rVV10", "starting_structure": "a calculated one from the Alexandria database"}, "values": {"unscreened_plasma_energy_of_free_electrons_eV": 4.48, "least_unscreened_plasma_energy_over_polarisations_eV": 0.43, "polarisation_of_plasmon_and_onset": "across c", "lowest_plasmon_eV": 11.02, "interband_onset_eV": null, "reflectance_percent": {"450 nm": 48, "550 nm": 44, "633 nm": 42, "650 nm": 42}, "permittivity_at_633_nm": {"ε1": 8.0, "ε2": 14}, "dip_in_reflectance": {"wavelength_nm": 670, "reflectance_percent": 41}, "interband_ε2": {"0.5 eV": 8.7, "0.75 eV": 7.2, "1 eV": 9.4, "1.25 eV": 8.7, "1.5 eV": 11, "2 eV": 14, "3 eV": 14, "5 eV": 6.3}, "colour_CIELAB": {"L*": 72, "a*": -1, "b*": -5, "C*": 5}, "sunlight_absorbed_by_an_opaque_piece_percent": 49, "daylight_through_a_10_nm_film_percent": 29, "width_of_hyperbolic_range_eV": 0.72, "absorption_of_a_small_sphere_in_water_um2_per_um3": {"400 to 700 nm": 14, "700 to 1350 nm": 7.9}, "mean_interband_ε2_from_800_to_2500_nm": 8.8}, "ground_state": {"method": "r²SCAN+rVV10", "program": "dft", "energy_above_hull_meV_per_atom": 44, "magnetic_order": "none"}, "notes_on_the_results": {"notes": ["The free electrons' plasma energy is 4.48 eV (5.5 across c and 0.4 along c). The plasmon is given for light polarised across c, where the crystal conducts best. That polarisation's ε₁ first rises through zero at 1.74 eV, but with an ε₂ of 10 that is too damped to count as a plasmon. The lowest zero that is sharp, or has little loss, is the plasmon at 11.02 eV.", "Up to 8 eV, the mean ε₂ of the transitions between bands has a local peak of 17 at 2.5 eV. For light polarised across c, the ε₂ of the transitions between bands is already over 1 at 0.3 eV, the lowest energy that is looked at, so no onset is given. A clear window, in which it stays under 1 just above the plasmon, is looked for only where the plasmon lies under 5 eV.", "At 633 nm, depending on the polarisation, it reflects 39% across c and 48% along c, a contrast of 9 points.", "The absorption of a small sphere of it in water has no strong, clear peak between 0.5 and 5 eV, but rises to 88 μm² per μm³ by 5 eV. The sphere's plasmon needs ε₁ near −3.5 and a small ε₂.", "From 0.3 eV, the lowest energy that is looked at, to 1.02 eV the crystal is hyperbolic: ε₁ is negative for one polarisation and positive for another, and in both larger in size than ε₂. The loss matters least at 0.47 eV, where ε is −123 + 39i across c and 20 + 6.2i along c. Its upper end is set by the negative ε₁, and just beyond it ε is −14 + 14i across c."]}, "run_times": {"this_property": ["r²SCAN+rVV10 single point with independent-particle optics (10 atoms, 216 k-points, 164 bands, k·p interpolation between the k-points): 3.1 min on 4 vCPUs (AMD EPYC)."]}}